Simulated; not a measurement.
{"formula": "KV(SO4)2", "space_group": "R-3", "property": "phonon spectrum", "method": {"name": "harmonic phonons by finite displacements in r²SCAN+U", "program": "The DFT code for the forces and phonopy 4.13 for the interpolation, with our own scripts for the force constants and sums", "known_error": "In our tests of r²SCAN on magnetic insulators, mostly with a U, the highest optical frequency at Γ, without any longitudinal shift, was typically 1% from the measured one and at worst 35% (17 crystals), and the entropy, which lacks the spins' part, up to 22% too low (4)."}, "notes": ["The force constants are from frozen waves at 4 distinct wavevectors, on a superlattice that is at least 9 Å across.", "The LO–TO splitting is from Born charges and ε∞ found by perturbation theory with PBEsol+U, on the crystal as relaxed in PBEsol+U, with a U of 2.4 eV on V, so the longitudinal modes and the highest frequency are less sure than the rest.", "On a superlattice under 10 Å across the displacements may be off by 5% or more, since it has few of the long waves on which they rest.", "The sums over the modes are given whether or not the crystal survives to each temperature, and leave out anharmonicity, thermal expansion and the spins' part.", "An instability between the calculated wavevectors could be missed, as could a weak one to a uniform strain.", "The Debye temperature is that of a Debye spectrum with the same mean frequency, and can lie far from the usual one, which rests on the sound waves.", "The dispersion's lines are in the reciprocal axes of the conventional cell, and run from Γ up to the wave that doubles the primitive cell. A point with * is interpolated, which is least sure for the lowest branches, and can make a real mode imaginary. At ζ = 0 the longitudinal modes have their shift for that direction. On a superlattice under 10 Å across, a low mode with * can be off by half or more, as one was in our test of HfVGe.", "Wavevectors q are in the reciprocal axes of the conventional cell.", "The remaining notes are on the crystal's structure and ground state.", "In our tests on oxides, the gap in r²SCAN with a U missed measured ones by 0.5 eV on average, and was about as often too wide as too narrow.", "r²SCAN+U can choose the wrong magnetic order, or give one to a crystal that really has none."], "caution": "The crystal's structure or ground state is in some doubt; see the notes after the results.", "structure": {"cell": {"a": 4.805, "c": 23.699}, "sites": [["K", "3a", 0, 0, 0], ["V", "3b", 0, 0, 0.5], ["S", "6c", 0, 0, 0.2381], ["O", "6c", 0, 0, 0.2993], ["O", "18f", 0.0287, 0.3902, 0.8834]], "relaxed_in": "r²SCAN+U (U = 1 eV on V)", "starting_structure": "a calculated one from the Materials Project"}, "values": {"has_imaginary_modes": false, "highest_frequency_cm-1": 1285, "optical_frequencies_at_gamma_cm-1": [87, 98, 98, 134, 134, 149, 149, 180, 180, 203, 246, 305, 305, 335, 421, 461, 461, 467, 467, 576, 588, 642, 642, 654, 654, 990, 990, 1005, 1018, 1018, 1021, 1202, 1284], "frequencies_at_zone_boundary_cm-1": {"q = (0, 0, 3/2)": [41, 47, 47, 82, 82, 109, 135, 135, 155, 155, 172, 172, 205, 251, 307, 307, 335, 442, 462, 462, 465, 465, 588, 594, 642, 642, 654, 654, 990, 990, 1018, 1018, 1018, 1021, 1284, 1285], "q = (0, 1/2, 1)": [43, 88, 96, 115, 124, 131, 133, 157, 158, 165, 204, 213, 221, 233, 278, 292, 293, 408, 449, 459, 464, 481, 568, 580, 645, 656, 665, 670, 993, 1000, 1005, 1037, 1054, 1162, 1223, 1228], "q = (1/2, 0, 1/2)": [66, 93, 96, 117, 119, 134, 149, 150, 155, 164, 198, 211, 221, 231, 281, 290, 293, 410, 451, 457, 462, 477, 570, 580, 645, 654, 665, 673, 993, 1003, 1003, 1037, 1057, 1173, 1217, 1225]}, "dispersion_cm-1": {"(ζ, 0, 0)": {"ζ = 0": [0, 0, 0, 87, 98, 103, 134, 134, 149, 153, 180, 180, 203, 246, 305, 335, 367, 421, 461, 467, 467, 475, 576, 588, 642, 642, 654, 665, 990, 990, 1005, 1018, 1021, 1157, 1202, 1284], "ζ = 3/4*": [39, 67, 77, 105, 109, 115, 136, 144, 160, 163, 178, 196, 203, 240, 284, 311, 363, 388, 455, 463, 468, 473, 569, 584, 645, 650, 660, 673, 990, 1004, 1008, 1028, 1035, 1122, 1238, 1257], "ζ = 3/2": [43, 88, 96, 115, 124, 131, 133, 157, 158, 165, 204, 213, 221, 233, 278, 292, 293, 408, 449, 459, 464, 481, 568, 580, 645, 656, 665, 670, 993, 1000, 1005, 1037, 1054, 1162, 1223, 1228]}, "(ζ, ζ, 0)": {"ζ = 0": [0, 0, 0, 87, 98, 103, 134, 134, 149, 153, 180, 180, 203, 246, 305, 335, 367, 421, 461, 467, 467, 475, 576, 588, 642, 642, 654, 665, 990, 990, 1005, 1018, 1021, 1157, 1202, 1284], "ζ = 1/3*": [61, 85, 109, 115, 127, 131, 146, 155, 175, 182, 198, 198, 223, 225, 237, 280, 369, 369, 455, 456, 458, 471, 575, 575, 642, 656, 669, 669, 1003, 1003, 1033, 1034, 1037, 1168, 1218, 1218], "ζ = 1/2": [43, 88, 96, 115, 124, 131, 133, 157, 158, 165, 204, 213, 221, 233, 278, 292, 293, 408, 449, 459, 464, 481, 568, 580, 645, 656, 665, 670, 993, 1000, 1005, 1037, 1054, 1162, 1223, 1228]}, "(0, 0, ζ)": {"ζ = 0": [0, 0, 0, 98, 98, 123, 134, 134, 149, 149, 180, 180, 203, 250, 305, 305, 335, 441, 461, 461, 467, 467, 588, 591, 642, 642, 654, 654, 990, 990, 1017, 1018, 1018, 1021, 1281, 1284], "ζ = 3/4*": [27, 30, 30, 91, 91, 117, 135, 135, 151, 151, 176, 176, 204, 251, 306, 306, 335, 442, 461, 461, 466, 466, 588, 593, 642, 642, 654, 654, 990, 990, 1018, 1019, 1019, 1021, 1283, 1285], "ζ = 3/2": [41, 47, 47, 82, 82, 109, 135, 135, 155, 155, 172, 172, 205, 251, 307, 307, 335, 442, 462, 462, 465, 465, 588, 594, 642, 642, 654, 654, 990, 990, 1018, 1018, 1018, 1021, 1284, 1285]}}, "density_of_states": {"bin_width_cm-1": 100, "percent_of_modes": [9, 23, 11, 6, 12, 6, 11, 0, 0, 2, 12, 3, 6]}, "mean_frequency_cm-1": 490, "mean_frequency_by_element_cm-1": {"K": 98, "V": 295, "S": 683, "O": 516}, "debye_temperature_of_the_mean_frequency_K": 941, "widest_gap_cm-1": 315, "branch_groups": [{"branches": 18, "range_cm-1": [0, 442], "kinetic_energy_percent": {"O": 57, "K": 17, "V": 15, "S": 11}}, {"branches": 4, "range_cm-1": [449, 481], "kinetic_energy_percent": {"O": 94}}, {"branches": 2, "range_cm-1": [567, 594], "kinetic_energy_percent": {"O": 79, "S": 21}}, {"branches": 4, "range_cm-1": [642, 675], "kinetic_energy_percent": {"O": 73, "S": 23}}, {"branches": 6, "range_cm-1": [990, 1173], "kinetic_energy_percent": {"O": 71, "S": 29}}, {"branches": 2, "range_cm-1": [1202, 1285], "kinetic_energy_percent": {"O": 57, "S": 43}}], "zero_point_energy_meV_per_atom": 91.2, "vibrational_free_energy_meV_per_atom": {"50 K": 91, "100 K": 89, "200 K": 80, "298 K": 64, "600 K": -15, "1000 K": -171}, "vibrational_entropy_J_per_K_mol_atoms": {"50 K": 1.7, "100 K": 5.4, "200 K": 12.4, "298 K": 18.2, "600 K": 31.5, "1000 K": 43.1}, "isochoric_heat_capacity_J_per_K_mol_atoms": {"50 K": 3.3, "100 K": 7.6, "200 K": 12.9, "298 K": 16.3, "600 K": 21.4, "1000 K": 23.5}, "isochoric_specific_heat_at_298_K_J_per_g_K": 0.691, "mean_on_site_force_constant_N_per_m": {"K": 25, "V": 328, "S": 1211, "O": 367}, "rms_displacement_along_one_axis_at_298_K_Å": {"K": 0.164, "V": 0.093, "S": 0.094, "O": 0.118}, "rms_displacement_along_one_axis_at_0_K_Å": {"K": 0.07, "V": 0.042, "S": 0.043, "O": 0.062}, "rms_displacement_by_axis_at_298_K_Å": {"K": {"c": 0.203, "perpendicular to c": 0.14}, "V": {"c": 0.12, "perpendicular to c": 0.075}, "S": {"c": 0.112, "perpendicular to c": 0.083}, "O": {"c": 0.138, "perpendicular to c": 0.107}}}, "ground_state": {"method": "r²SCAN+U", "program": "dft", "energy_above_hull_meV_per_atom": 0, "magnetic_order": "ferromagnetic", "kind_of_order_is_decided_in_this_method": false}, "notes_on_the_results": {"notes": ["The optical frequencies at Γ are without the shift of the longitudinal modes, which takes none above the highest.", "The zone's boundary is listed only where a wave doubles the cell. The softest mode there has 52% of its kinetic energy on O, 26% on S and 22% on V, and moves the atoms mostly along c.", "The forces are those of its calculated ferromagnetic order at 0 K.", "The remaining notes are on the crystal's structure and ground state.", "The magnetic order is undecided, since the lowest states are too close to rank with confidence."]}, "run_times": {"this_property": ["r²SCAN+U single point (12 atoms, 200 k-points, spin-polarised): 17 s on 4 vCPUs (AMD EPYC).", "r²SCAN+U single point, 59 runs (spin-polarised): from 19 s (12 atoms, 200 k-points) to 64 s (24 atoms, 100 k-points) on 16 vCPUs (AMD EPYC), summing to 36 min.", "PBEsol+U single point, 5 runs (12 atoms, spin-polarised): from 5 s (32 k-points, light settings) to 13 s (256 k-points) on 4 vCPUs (AMD EPYC), summing to 37 s.", "PBEsol+U search for the lowest filling of the orbitals, 2 runs (12 atoms, 25 k-points, spin-polarised, light settings): 4 to 12 s each on 4 vCPUs (AMD EPYC).", "PBEsol+U relaxation (12 atoms, 64 k-points, spin-polarised, 7 steps): 12 s on 4 vCPUs (AMD EPYC).", "PBEsol+U single point with band energies (12 atoms, 256 k-points, bands at 69 k-points, spin-polarised): 10 s on 16 vCPUs (AMD EPYC).", "PBEsol+U single point with band energies (12 atoms, 256 k-points, bands at 26 k-points, spin-polarised): 15 s on 4 vCPUs (AMD EPYC).", "PBEsol+U DFPT permittivity and Born charges with their ground state (12 atoms, 108 k-points, further k-points of its own for the field's response, spin-polarised): 22 s on 16 vCPUs (AMD EPYC).", "phonopy, phonon spectrum and thermal properties from given force constants (12 atoms): 14 s on 4 vCPUs (Intel Xeon).", "phonopy, phonon density of states from given force constants (12 atoms): 9 s on 4 vCPUs (Intel Xeon).", "phonopy, phonon dispersion from given force constants (12 atoms): 2 s on 4 vCPUs (Intel Xeon).", "Together these used 9.9 vCPU-hours."]}}